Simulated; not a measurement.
{"formula": "BaLaAuSe2S", "space_group": "Cmcm", "property": "Seebeck coefficient against doping and temperature", "of": {"carriers": "electrons"}, "method": {"name": "Boltzmann equation at a constant relaxation time, on r²SCAN's bands with spin–orbit coupling and without rVV10", "program": "The DFT code and BoltzTraP2 26.3.1", "known_error": "In our only tests with gaps over 1 eV in r²SCAN, on three oxides and TiCoSb, whose gaps reach 2.2 eV, it fell short of all 14 measured coefficients, typically by a third. Our checks add no k-points between the lines that a note describes, so a value can occasionally be off by several times what they show, above all where many bands cross near an edge, as in a supercell."}, "notes": ["Each mass is that of one parabolic band with as many electrons and the same conductivity or Seebeck coefficient.", "The values without an axis are for grains of all orientations side by side.", "While one sign of carrier conducts, the coefficient depends on how the relaxation time changes with energy, and not on its length. The second set of values has scattering in proportion to the density of states, which in doped crystals missed measurements by more, nearly always falling short, and sometimes had the wrong sign.", "The highest power factor is sought among the dopings of 10¹⁷ to 10²¹ per cm³ that give the coefficient the carriers' own sign, and leave the Fermi level within 0.5 eV of the gap.", "Doping only moves the Fermi level in the static crystal's bands, which is crude at 10²¹ per cm³. Phonon drag and polarons are left out, and whether the crystal can be so doped or so heated isn't calculated.", "The remaining notes are on the crystal's structure and ground state.", "The gap in r²SCAN+rVV10 is typically 20 to 30% too narrow, by our tests."], "values": {"net_doping_per_cm3": [1e+18, 1e+19, 1e+20, 1e+21], "seebeck_coefficient_microvolt_per_K": {"300 K": [-516, -321, -149, -38], "600 K": [-616, -419, -228, -78], "900 K": [-672, -474, -279, -111]}, "seebeck_coefficient_with_scattering_by_density_of_states_microvolt_per_K": {"300 K": [-450, -255, -93, -23], "600 K": [-545, -348, -164, -44], "900 K": [-604, -406, -215, -67]}, "seebeck_coefficient_by_axis_microvolt_per_K": {"a": {"300 K": [-517, -323, -153, -46], "600 K": [-627, -429, -240, -88], "900 K": [-686, -488, -293, -122]}, "b": {"300 K": [-519, -324, -145, -18], "600 K": [-600, -402, -208, -48], "900 K": [-643, -445, -249, -75]}, "c": {"300 K": [-508, -314, -146, -33], "600 K": [-611, -413, -223, -73], "900 K": [-666, -468, -273, -107]}}, "conductivity_over_relaxation_time_1e18_per_ohm_m_s": {"300 K": [0.033, 0.34, 3.5, 28], "600 K": [0.033, 0.33, 3.3, 27], "900 K": [0.031, 0.31, 3.0, 26]}, "conductivity_over_relaxation_time_by_axis_1e18_per_ohm_m_s": {"a": {"300 K": [0.049, 0.49, 5.2, 49], "600 K": [0.051, 0.51, 5.2, 48], "900 K": [0.05, 0.5, 5.0, 47]}, "b": {"300 K": [0.025, 0.25, 2.7, 14], "600 K": [0.024, 0.24, 2.3, 14], "900 K": [0.02, 0.2, 1.9, 12]}, "c": {"300 K": [0.026, 0.26, 2.6, 19], "600 K": [0.024, 0.24, 2.4, 18], "900 K": [0.022, 0.22, 2.1, 17]}}, "undoped_seebeck_coefficient_microvolt_per_K": {"900 K": -229}, "undoped_seebeck_coefficient_with_scattering_by_density_of_states_microvolt_per_K": {"900 K": -101}, "undoped_seebeck_coefficient_by_axis_microvolt_per_K": {"a": {"900 K": -299}, "b": {"900 K": 19}, "c": {"900 K": -352}}, "undoped_conductivity_over_relaxation_time_1e18_per_ohm_m_s": {"900 K": 0.00015}, "undoped_conductivity_over_relaxation_time_by_axis_1e18_per_ohm_m_s": {"a": {"900 K": 0.00024}, "b": {"900 K": 0.00012}, "c": {"900 K": 0.0001}}, "undoped_carriers_of_each_sign_per_cm3": {"900 K": 3000000000000000.0}, "fermi_level_above_the_conduction_band_bottom_eV": {"300 K": [-0.08, -0.02, 0.06, 0.26], "600 K": [-0.23, -0.11, 0.02, 0.25], "900 K": [-0.4, -0.22, -0.04, 0.23]}, "conductivity_mass_in_electron_masses": {"300 K": [0.85, 0.84, 0.8, 1.0], "600 K": [0.85, 0.85, 0.86, 1.1], "900 K": [0.92, 0.92, 0.93, 1.1]}, "seebeck_mass_in_electron_masses": {"300 K": [1.2, 1.2, 1.3, 1.3], "600 K": [1.3, 1.3, 1.3, 1.4], "900 K": [1.3, 1.3, 1.3, 1.4]}, "highest_power_factor_over_relaxation_time_1e10_W_per_m_K2_s": {"300 K": 8.1, "600 K": 21, "900 K": 34}, "doping_at_that_power_factor_per_cm3": {"300 K": 2e+20, "600 K": 3e+20, "900 K": 5e+20}, "seebeck_coefficient_at_that_power_factor_microvolt_per_K": {"300 K": -118, "600 K": -146, "900 K": -153}, "gap_of_these_bands_eV": 1.71}, "structure": {"cell": {"a": 4.298, "b": 13.997, "c": 10.786}, "sites": [["Ba", "4c", 0, 0.2602, 0.25], ["La", "4a", 0, 0, 0], ["Au", "4c", 0, 0.53, 0.25], ["Se", "8f", 0, 0.3543, 0.5596], ["S", "4c", 0, 0.9251, 0.25]], "relaxed_in": "r²SCAN+rVV10", "starting_structure": "a calculated one from the Open Quantum Materials Database"}, "ground_state": {"method": "r²SCAN+rVV10", "program": "dft", "energy_above_hull_meV_per_atom": 16, "magnetic_order": "none"}, "notes_on_the_results": {"notes": ["The bands have a gap of 1.71 eV, against a gap of 1.73 eV without spin–orbit coupling. r²SCAN puts empty f bands too low and filled ones too high, so these results would be unreliable if the narrow f bands of La lay near a band edge, which this calculation doesn't tell.", "Within 0.3 eV of their bottom, the conduction bands have minima at the zone-boundary point k = (0, 1, 0) (one valley), at Γ (one valley, 0.05 eV higher) and at the zone-boundary point k = (0, 1, 0) (one valley, 0.06 eV higher). Here k is in the reciprocal axes of the conventional cell. Valleys with a barrier of under 15 meV between them count as one. Where two bands cross, the interpolation can make the crossing look like a valley.", "The sums count the calculated bands' states within 1.2 eV of the band edges, with BoltzTraP2's limit on the Fermi function's argument (fd._FD_XMAX) set to 60. For the second set, our script finds the mean squared velocity at each energy in bins of 0.005 meV, on up to eight randomly shifted k-meshes.", "BoltzTraP2 interpolated the bands from 341 k-points that symmetry leaves distinct, and misses further points near the edges by about 1 meV. The crystal's lattice planes lie up to 10.8 Å apart, so each k-point near a band edge was put on a line of 12 across the zone, at right angles to those planes. As a check, the sums were repeated with lines of half as many, and with a Fourier series that is smoother from one line to the next, each time with other random shifts. That changes the given tables of Seebeck coefficients and conductivities by 4% or less, with a coefficient's size taken as at least 86 μV/K and at most 500.", "The undoped values hang on the gap, and the coefficient above all on the assumption that electrons and holes have the same relaxation time. At 900 K they hold only for a perfect crystal, since a real one's defects can outnumber so few carriers. At 300 and 600 K so few carriers cross the gap that they aren't given."]}, "run_times": {"this_property": ["r²SCAN single point, 2 runs (12 atoms): 14 s (48 k-points) and 25 s (144 k-points) on 4 vCPUs (AMD EPYC).", "r²SCAN single point with band energies (12 atoms, 48 k-points, bands at 52 k-points): 10 s on 16 vCPUs (AMD EPYC).", "r²SCAN single point with band energies (12 atoms, 48 k-points, bands at 8 k-points): 17 s on 4 vCPUs (AMD EPYC).", "r²SCAN+SOC single point with band energies, 3 runs (12 atoms, 48 k-points): from 17 s (bands at 34 k-points) to 47 s (bands at 79 k-points) on 16 vCPUs (AMD EPYC), summing to 96 s.", "r²SCAN+SOC single point with band energies (12 atoms, 48 k-points, bands at 220 k-points): 99 s on 16 vCPUs (Intel Xeon).", "BoltzTraP2, band interpolation and Boltzmann transport, 3 runs (12 atoms, 13 bands): from 10 s to 14 s (both of those: 341 irreducible k-points) on 4 vCPUs (AMD EPYC), summing to 36 s.", "BoltzTraP2, band interpolation and search for valleys (12 atoms, 13 bands, 127 irreducible k-points): 3 s on 4 vCPUs (AMD EPYC).", "Together these used 61 vCPU-minutes."]}}